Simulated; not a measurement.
{"formula": "BiCuIrO5", "space_group": "Cc", "property": "magnetic moments under pressure", "method": {"name": "r²SCAN, from cells of slightly less and more volume with the shape and atoms relaxed, at 0 K", "program": "dft", "known_error": "In our tests of r²SCAN on three strongly magnetic metals, the net moment's fall with pressure was within 12% of the measured one in two of them, but three times too small in YFe₂, and in 29 crystals whose d ln m/d ln V was 1 or more, another meta-GGA found no magnetic order in half, and typically differed by a factor of two in the rest."}, "notes": ["The values leave out spin–orbit coupling.", "The remaining notes are on the crystal's structure and ground state.", "r²SCAN binds monovalent Cu in oxides too weakly against divalent Cu and the metal, by about 0.1 eV for each Cu atom in our test against measurement. So it makes Cu₂O unstable against CuO and Cu, though the real one is stable.", "Without a U, r²SCAN can turn an insulating oxide or halide with moments into a metal.", "The magnetic orders were compared without spin–orbit coupling, which is strong on Ir, and can change which is lowest.", "r²SCAN can give a metal moments that are too large, or that the real one lacks, and can choose the wrong order."], "caution": "Some of these results are doubtful; see the notes after them.", "structure": {"cell": {"a": 7.224, "b": 9.226, "c": 7.245, "beta": 119.46}, "sites": [["Bi", "4a", 0, 0.0715, 0], ["Cu", "4a", 0.0062, 0.4387, 0.9914], ["Ir", "4a", 0.2548, 0.2453, 0.7392], ["O", "4a", 0.0053, 0.1758, 0.4923], ["O", "4a", 0.0968, 0.2855, 0.876], ["O", "4a", 0.2422, 0.0368, 0.823], ["O", "4a", 0.2618, 0.4479, 0.6418], ["O", "4a", 0.445, 0.2053, 0.6372]], "relaxed_in": "r²SCAN", "starting_structure": "a calculated one from the Alexandria database"}, "values": {"log_moment_slope_with_log_volume": 1.74, "hydrostatic_bulk_modulus_GPa": 123}, "ground_state": {"method": "r²SCAN", "program": "dft", "energy_above_hull_meV_per_atom": 98, "magnetic_order": "antiferromagnetic", "kind_of_order_is_decided_in_this_method": false}, "notes_on_the_results": {"notes": ["With 2% less and more volume (steps of 0.02 in ln V), and the shape and atoms relaxed, in the same magnetic order, the pressure changes by +2.47 and −2.44 GPa, which is a bulk modulus of 123 GPa. Each 1% of volume changes a by 0.47%, b by 0.21% and c by 0.26%, and the angles too.", "The integral of the spin density's size, which is 0.21 μB per atom, changes by −3.55% when squeezed and by +3.43% when stretched, so d ln m/d ln V is 1.74.", "Its elastic constants didn't settle whether the structure is mechanically stable, and these results are for it with its symmetry kept.", "The remaining notes are on the crystal's structure and ground state.", "The crystal's relaxation began in space group C2/c with 16 atoms in the primitive cell, and didn't keep that symmetry.", "Started from a learned potential's guess instead, DFT relaxes the crystal into another form, with space group P-1 and 12.16 Å³ per atom, which is 41 meV per atom lower, and which the energy above the hull doesn't count.", "Spin–orbit coupling takes the ground state's density of states at the Fermi level from 0.15 to 0.21 per eV per atom."]}, "run_times": {"this_property": ["r²SCAN relaxation in a fixed cell, 9 runs (32 atoms, 240 k-points, spin-polarised): from 2.8 min (3 steps) to 6.7 min (8 steps) on 16 vCPUs (AMD EPYC), summing to 43 min."]}}